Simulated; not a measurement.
{"formula": "CrMnIr6", "space_group": "P4/mmm", "property": "magnetic ground state among collinear orders", "method": {"name": "r²SCAN", "program": "dft", "known_error": "On metals of V to Ni other than oxides and halides in our tests, it told rightly whether a magnet has a net moment or is an antiferromagnet in 82 of 96, made strong magnets' net moments 14% too large on average, and gave moments to 13 of 22 that have no magnetic order. Its competing phases and elements may have used one too. Put on one zero, their energies agreed within 0.13 meV per atom in nine of ten, but about one magnetic run in fifty ended in another state."}, "notes": ["The moments are spins alone, and a site's is that within a sphere whose radius is about 0.4 of its atom's shortest bond.", "A label such as Ir1 counts that element's sites, in the structure's order.", "The values with spin–orbit coupling rest on a further run, with no atom moved and the spins started along c. All the others leave it out.", "The polarisation is averaged over about 0.1 eV.", "Moments that are too large can reverse the polarisation's sign, as they do in iron.", "r²SCAN puts the magnetic metals Cr, Fe and Co too low in energy beside many of their compounds, so one that has been made can seem unstable, most of all where that element is among its competing phases.", "In our tests r²SCAN made most magnetic metals' net moments too large, a few by over half. A weak moment can be several times too large, and even a large one may not be real."], "caution": "Some of these results are doubtful; see the notes after them.", "structure": {"cell": {"a": 5.388, "c": 3.808}, "sites": [["Cr", "1a", 0, 0, 0], ["Mn", "1c", 0.5, 0.5, 0], ["Ir", "2f", 0, 0.5, 0], ["Ir", "4k", 0.2477, 0.2477, 0.5]], "relaxed_in": "r²SCAN", "starting_structure": "a calculated one from the Alexandria database"}, "values": {"magnetic_order": "ferromagnetic", "kind_of_order_is_decided_in_this_method": true, "net_moment_μB_per_formula_unit": 3.71, "magnetisation_T": 0.39, "site_moments_μB": {"Cr": 2.1, "Mn": 3.38, "Ir1": -0.29, "Ir2": -0.27}, "spin_polarisation_at_fermi_level_percent": 49, "with_spin_orbit": {"sizes_of_spin_moments_μB": {"Cr": 2.15, "Mn": 3.4, "Ir": 0.25}, "net_spin_moment_μB_per_formula_unit": 3.92}, "without_it_on_the_same_k_points": {"sizes_of_spin_moments_μB": {"Cr": 2.11, "Mn": 3.41, "Ir": 0.25}, "net_spin_moment_μB_per_formula_unit": 3.9}, "list_of_orders": [{"order": "parallel spins", "energy_meV_per_magnetic_atom": 0}, {"order": "spins opposed in none of the Cr–Cr pairs at 3.81 Å, 1/4 of the Cr–Mn pairs at 3.81 Å and half of the Cr–Cr pairs at 5.39 Å", "energy_meV_per_magnetic_atom": 48}, {"order": "spins opposed in all of the Cr–Cr pairs at 3.81 Å, half of the Cr–Mn pairs at 3.81 Å and none of the Cr–Cr pairs at 5.39 Å", "energy_meV_per_magnetic_atom": 82}, {"order": "Cr opposed to Mn (spins opposed in none of the Cr–Cr pairs at 3.81 Å, all of the Cr–Mn pairs at 3.81 Å and none of the Cr–Cr pairs at 5.39 Å)", "energy_meV_per_magnetic_atom": 181}]}, "ground_state": {"method": "r²SCAN", "program": "dft", "energy_above_hull_meV_per_atom": 5}, "notes_on_the_results": {"notes": ["By their coarse meshes of k-points, the list's energies can be several meV off.", "The opposed moments on Ir are too small to count in the order's name, and over 0.5 μB they would make it ferrimagnetic.", "This is the lowest state found from 11 collinear starts. The list's distances and energies, per Cr or Mn atom, are from rougher runs with fewer k-points, on the structure relaxed from parallel spins. With the two compared states relaxed and with the full k-points, the best other state of short period (spins opposed in none of the Cr–Cr pairs at 3.81 Å, half of Cr–Mn at 3.81 Å and half of Cr–Cr at 5.39 Å) lies 82 meV per Cr or Mn atom higher. An order that turns over less often, as with two layers up and two down, or unevenly, as with one spin in four, lies closer to parallel spins, at +48 meV per Cr or Mn atom with the full k-points, but isn't counted as the best other state. The list leaves out further states, from +91 up."]}}